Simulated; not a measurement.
{"step": "Ru(cyclo[C(CH2CH2)CHCHCHCH])(EtCp)* → Ru(EtCp)* + cyclo[C(CH2CH2)CHCHCHCH]*", "abbreviations": {"EtCp": "ethylcyclopentadienyl, C7H9"}, "face": "Ru(10-11)", "about": "Part of a network of reactions for the thermal atomic layer deposition of Ru on itself. The slab was cut from the crystal at rev-vdW-DF2's lattice (a = 2.711, c = 4.276 Å), and is 6.5 Å thick, with its lowest 50% of atoms held. In rev-vdW-DF2 its surface energy is 10% above that of the lowest face that was tried, (0001). In rev-vdW-DF2's tests of this slab with Cl, CO and an adatom, a finer k-mesh than the energies' moved an energy of adsorption by up to 0.02 eV (1.0%), a wider cell (where the site was the same) by 0.008 eV (0.4%), and more held layers by 0.09 eV (4.8%), where the percentages are of those energies' mean size.", "method": "Plane-wave PAW DFT in our DFT code. rev-vdW-DF2 made the structures and vibrations, from starts that learned potentials proposed, and r²SCAN+rVV10, optB88-vdW and RPBE are single points on those structures. optB88-vdW is close kin to rev-vdW-DF2, so their agreement shows little, and RPBE has no dispersion, so it binds large fragments too weakly. A star marks what is adsorbed. Each fragment is alone in its cell on a clean face, where a film that grows is crowded and rough. Energies are electronic, with no zero-point energy unless they say so. The slab is Ru96, with its lowest 48 atoms held, in a cell of 1.59 nm² by 25 Å, with a dipole correction. Its k-mesh is 2×2 shifted for structures and 2×2 shifted for energies, which are extrapolated from a Gaussian smearing of 0.2 eV. Each energy had a search for lower electronic states. rev-vdW-DF2's also tested for a magnet, and the other methods have spin only where it found one. Wavenumbers are with the slab held still, so by the reduced mass the stretch of a bond to one of its atoms is too low, by up to about half where that atom is much the lighter. Reactants and products are each at their lowest found, and apart, from runs that aren't among those timed here. Atoms count as bonded within 1.22 times the sum of their covalent radii plus 0.1 Å, and hollows of different stacking aren't told apart.", "search": "The learned potential PET-MAD began 32 scans, and refined the lowest, which it also tried at 24 other places. Another learned potential climbed from 32 copies of the lowest tops. DFT tried 3 of the lowest paths, and a lower one may exist. Moves between sites and conformers are taken to be faster than the step. One calculator jumped between all these structures, which is the likely cause of any warning on its trajectory's energy.", "known_errors": ["Against 15 barriers of small molecules on Ru, Rh, Ir and NiAl, derived from measurements (three are those of functionals that match molecular beams, one of them RPBE), the mean absolute error was 0.41 eV (46% of the mean size) in rev-vdW-DF2, 0.50 (55%) in r²SCAN+rVV10, 0.35 (39%) in optB88-vdW and 0.16 (18%) in RPBE. On average rev-vdW-DF2 put the 7 from the gas 0.56 eV (77%) too low, the 5 splittings on the surface 0.29 eV (31%) too low and the 3 recombinations 0.28 eV (22%) too high. In rev-vdW-DF2, 29 differences between them of over 0.2 eV (0.87 on average) were 58% off, and 86% had the right sign. So rev-vdW-DF2 missed our pass mark (0.2 eV and 25%, with differences under 50% off and 85% right in sign). RPBE met it. Trends between faces are barely tested. No measured case had a halogen, a precursor or a large ligand, or was on Mo or a silicide.", "In all 26 whole reactions that were checked against tabulated enthalpies (of metal halides, carbonyls and RuO₄), all four methods put the way from the gaseous precursor to the film too far uphill, by a mean 1.6 to 1.9 eV a molecule (47% to 57% of the mean size). Their spread doesn't show this error, and how it's shared among the steps is unknown.", "A random 162 steps were searched again on PET-MAD alone, about three times as hard and from another seed. In rev-vdW-DF2 its top was over 0.1 eV lower (about 14% of a typical barrier) in 24, and that much higher in 11. Only 10 of the lower ones were converged saddles that lead to the products, and those were at most 0.5 eV lower.", "As a test of the program alone, VASP made r²SCAN+rVV10 single points on the same structures for 1099 steps of smaller fragments without spin. Its barriers differed from our DFT code's by a mean 0.004 eV (0.6% of their mean size), and by at most 0.03."], "outcome": "The top is a saddle that was converged on DFT's forces, with a negative curvature along its mode. DFT relaxations from its two sides gave the structures before and after it. Those could stop at 0.05 eV/Å, so either may be a shelf and no true minimum.", "top_above_the_reactants_eV": {"rev-vdW-DF2": 0.22, "r²SCAN+rVV10": 0.24, "optB88-vdW": 0.11, "RPBE": 0.19, "range": "0.13 eV, 68% of their mean size (0.13 eV without RPBE)"}, "reaction_energy_eV": {"rev-vdW-DF2": -0.78, "r²SCAN+rVV10": -0.84, "optB88-vdW": -0.82, "RPBE": -0.89, "range": "0.11 eV, 13% of their mean size (0.06 eV without RPBE)", "signs": "agree"}, "rates": {"about": "By transition-state theory, at kT/h over the highest in free energy of the top and the two sides, with no tunnelling, diffusion or count of equivalent paths. Where two fragments meet, a constant is per site, and is to be multiplied by both coverages. The adsorbate's atoms vibrate harmonically on a rigid slab, with imaginary modes and those under 50 cm⁻¹ raised to that, which understates the entropy of what is loosely bound.", "°C": [200, 300, 400], "forward": {"rev-vdW-DF2_zero_point_change_to_the_top_eV": 0.01, "rev-vdW-DF2_prefactor_over_the_top_at_300_°C_per_s": "7.5e+12", "log10_rate_constant_per_s": {"rev-vdW-DF2": [10.4, 10.8, 11.2], "r²SCAN+rVV10": [10.1, 10.7, 11.0], "optB88-vdW": [11.5, 11.8, 12.0], "RPBE": [10.7, 11.1, 11.4], "range": [1.4, 1.1, 1.0], "range_without_RPBE": [1.4, 1.1, 1.0]}}, "backward": {"rev-vdW-DF2_zero_point_change_to_the_top_eV": -0.01, "rev-vdW-DF2_prefactor_over_the_top_at_300_°C_per_s": "3.9e+12", "log10_rate_constant_per_s": {"rev-vdW-DF2": [2.1, 3.9, 5.2], "r²SCAN+rVV10": [1.2, 3.2, 4.6], "optB88-vdW": [2.7, 4.5, 5.7], "RPBE": [1.2, 3.2, 4.6], "range": [1.5, 1.3, 1.1], "range_without_RPBE": [1.5, 1.3, 1.1]}}}, "in_rev-vdW-DF2": {"apart": {"Ru(cyclo[C(CH2CH2)CHCHCHCH])(EtCp)*": "Ru to 4 Ru; C to 1 Ru (×5); H to 1 Ru; C to 2 Ru", "Ru(EtCp)*": "Ru to 4 Ru", "cyclo[C(CH2CH2)CHCHCHCH]*": "C to 2 Ru (×3); H to 1 Ru; C to 1 Ru (×3)"}, "along_the_path": {"before": {"eV_against_the_top_on_the_structures_mesh": -0.15, "parting_Ru1–C2_Å": 2.18, "bonded": "Ru to 4 Ru; C to 1 Ru (×5); H to 1 Ru; C to 2 Ru"}, "top": {"eV_against_the_top_on_the_structures_mesh": 0.0, "parting_Ru1–C2_Å": 2.52, "bonded": "Ru to 4 Ru; C to 1 Ru (×5); C to 2 Ru"}, "after": {"eV_against_the_top_on_the_structures_mesh": -0.6, "parting_Ru1–C2_Å": 3.5, "bonded": "Ru to 4 Ru; C to 2 Ru (×2); H to 1 Ru; C to 1 Ru (×4)"}}, "at_the_top": {"bonds_to_the_slab_Å": {"Ru1–Ru(s)": [2.55, 2.59, 2.72, 2.75], "C2–Ru(s)": [2.15], "C8–Ru(s)": [2.13], "C9–Ru(s)": [2.43, 2.46], "C11–Ru(s)": [2.15], "C13–Ru(s)": [2.22], "C15–Ru(s)": [2.33]}, "own_bonds_Å": {"Ru1–C2": 2.52, "C2–H4": 1.15, "C2–C5": 1.53, "C5–C8": 1.51, "C8–C9": 1.46, "C9–C11": 1.46, "C11–C13": 1.48, "C8–C15": 1.48, "C13–C15": 1.44, "C17–C21": 1.52, "Ru1–C24": 2.32, "C21–C24": 1.5, "Ru1–C25": 2.25, "C24–C25": 1.43, "Ru1–C27": 2.24, "C25–C27": 1.44, "Ru1–C29": 2.25, "C27–C29": 1.42, "Ru1–C31": 2.29, "C24–C31": 1.43, "C29–C31": 1.44}, "bader_charge_e": -0.45, "bader_charges_e": {"Ru1": 0.34, "C2": -0.27, "C5": 0.07, "C8": -0.11, "C9": -0.15, "C11": -0.13, "C13": -0.12, "C15": -0.14, "C17": 0.02, "C21": 0.06, "C24": -0.07, "C25": -0.11, "C27": -0.1, "C29": -0.09, "C31": -0.11}, "work_function_eV": {"clean": 5.2, "with_it": 4.02}, "d_band_centre_of_the_bonded_atoms_when_clean_eV": -1.38, "largest_move_of_a_slab_atom_Å": 0.11, "wavenumbers_cm-1": "206i 47 56 73 89 97 108 118 127 138 170 189 211 257 262 283 295 307 315 330 338 371 400 426 431 545 557 563 575 603 684 731 744 750 751 785 805 806 808 834 844 866 867 873 890 936 960 964 969 1002 1004 1023 1031 1038 1047 1059 1059 1132 1140 1192 1209 1210 1242 1248 1265 1286 1292 1319 1323 1339 1350 1357 1369 1373 1403 1411 1415 1428 1460 2394 2789 2829 2901 2939 2956 2963 2983 3016 3051 3058 3098 3105 3107 3129 3138 3147", "structure_Å": "Ru1 0.00 0.00 1.77; C2 -2.49 -0.02 2.15; H3 -2.12 0.72 2.88; H4 -3.35 0.58 1.70; C5 -3.02 -1.30 2.82; H6 -2.20 -2.03 2.93; H7 -3.39 -1.06 3.84; C8 -4.13 -1.97 2.05; C9 -4.34 -3.42 2.07; H10 -3.59 -4.11 2.45; C11 -5.77 -3.71 2.07; H12 -6.20 -4.55 2.63; C13 -6.46 -2.41 1.96; H14 -7.48 -2.27 2.30; C15 -5.48 -1.37 1.93; H16 -5.69 -0.34 2.23; C17 2.65 -3.14 3.36; H18 2.97 -2.92 2.32; H19 2.72 -4.23 3.47; H20 3.36 -2.66 4.04; C21 1.22 -2.66 3.60; H22 0.89 -2.96 4.61; H23 0.54 -3.17 2.90; C24 1.06 -1.17 3.47; C25 -0.02 -0.39 3.99; H26 -0.89 -0.80 4.50; C27 0.25 1.00 3.75; H28 -0.38 1.84 4.05; C29 1.49 1.09 3.07; H30 1.99 2.00 2.74; C31 1.98 -0.24 2.89; H32 2.94 -0.50 2.43; Ru(s) 1.81 0.17 -0.25; Ru(s) 0.10 -1.89 -0.22; Ru(s) -1.90 -0.26 0.09; Ru(s) -0.15 1.94 0.05; Ru(s) -3.60 -2.34 0.03; Ru(s) -5.38 -4.43 0.08; Ru(s) -6.27 -1.91 -0.20"}}, "notes": ["Whatever has over nine atoms other than H is in a wider cell than the rest. Each energy is taken against its own cell's clean slab."], "doubts": ["Some of these results are doubtful; see the notes after them."], "notes_on_the_results": {"doubts": ["Ru(cyclo[C(CH2CH2)CHCHCHCH])(EtCp)* has a ring that lies on the slab, and holds its Ru by only one carbon, so it's well on the way to splitting."]}, "run_times": ["a search for a fragment's poses with the learned potential PET-MAD (128 atoms): 2,075 s on 16 vCPUs (Intel Xeon).", "a search for a step's saddles with the learned potential PET-MAD (128 atoms): 1,373 s on 16 vCPUs (AMD EPYC).", "rev-vdW-DF2 search for a saddle and its ends in our DFT code, with the learned potential PET-MAD choosing the steps, 2 runs (128 atoms): 839 to 2,806 s each on 16 vCPUs (AMD EPYC, Intel Xeon).", "rev-vdW-DF2 relaxation of a slab in our DFT code (96 atoms): 107 s on 16 vCPUs (Intel Xeon).", "rev-vdW-DF2 single point on a slab in our DFT code, with a search for lower electronic states, 3 runs (96 to 128 atoms): 45 to 528 s each on 16 vCPUs (AMD EPYC, Intel Xeon).", "r²SCAN+rVV10 single point on a slab in our DFT code, with a search for lower electronic states, 2 runs (96 to 128 atoms): 305 to 422 s each on 16 vCPUs (AMD EPYC, Intel Xeon).", "optB88-vdW single point on a slab in our DFT code, with a search for lower electronic states, 2 runs (96 to 128 atoms): 58 to 107 s each on 16 vCPUs (AMD EPYC).", "RPBE single point on a slab in our DFT code, with a search for lower electronic states, 2 runs (96 to 128 atoms): 39 to 100 s each on 16 vCPUs (AMD EPYC, Intel Xeon).", "searches for saddles and their ends with a learned potential, and not DFT (128 atoms): 48 s on one shared H100.", "rev-vdW-DF2 force constants of an adsorbate by finite differences in our DFT code, 6 runs (128 atoms): 973 to 5,217 s each on 16 vCPUs (AMD EPYC, Intel Xeon)."]}